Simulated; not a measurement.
{"material": "amorphous SiO₂/largely crystalline HfO₂ with an oxide layer of 50% Be and 50% Sn", "family": "dipole layers between amorphous silica and largely crystalline hafnia", "design": {"dopant": "Sn", "codopant": "Be", "share": 50}, "added_cations_1e14_per_cm2": {"Be": 3.63, "Sn": 3.63}, "method": "Learned potentials made this structure. NEP89 quenched the two films, and PET-MAD relaxed them, and then, with every mass set to 25 u, melted the middle of the stack at 5000 K, held it at 3200 K for 4.5 ps, cooled it to 1400 K in 9 ps and then to 100 K, and relaxed it. r²SCAN at 500 eV (PAW, Γ point, dipole correction) then relaxed it for up to 12 steps, towards 0.12 eV/Å. Atoms tagged 0 stayed where the potentials put them, and those tagged 2 moved as one body. The undoped stacks' and crystalline oxides' values were calculated beforehand in the DFT code, with the same PAW files. A threshold shift is the vacuum step of a blank, which is the same stack with a layer of HfO₂, less this stack's.", "check_against_measurements": "This method missed its check: for six elements, differences between mean shifts were 0.32 V off, where 0.25 was allowed and predicting no change gives 0.44. That supports a large change's direction, and not its size. The other quantities are unchecked. No measured shift was compared for Be. No measured shift was compared for Sn.", "limits": "There is no silicon channel, gate metal or fixed charge, and the layer was put at the interface by hand. The potentials have no explicit long-range electrostatics. PET-MAD's energies favour large dipoles more than r²SCAN's do, so it probably exaggerates differences between layers. The slab's free faces can set its gap. The melt's height is fixed by an assumed volume for each oxide, which the added thickness mostly repeats.", "note": "This is one small glass. Its step scatters from glass to glass by 0.6 to 1.2 V, depending on the layer, so only the mean of many is a prediction. A state's shares are as the DFT code divides it among the atoms, and another division would give other shares.", "zero_of_the_shifts": "The blank only adds HfO₂ to HfO₂, which should shift nothing, yet its vacuum step lies 0.26 ± 0.05 V from that of the stack with no layer, for an unknown cause. So the zero of these shifts is unsure by about that much, and those from the blank were mostly more negative than the measured ones.", "threshold_shift_of_all_cells_V": {"mean": -0.002, "standard_error": 0.074, "cells": 120, "mean_from_the_stack_with_no_layer": 0.257}, "r2SCAN": {"vacuum_step_hafnia_less_silica_eV": -2.075, "slab_gap_eV": 3.206, "highest_filled_state_shares": {"O": 0.54, "Si": 0.03, "Hf": 0.0, "Be": 0.0, "Sn": 0.42}, "lowest_empty_state_shares": {"O": 0.63, "Si": 0.02, "Hf": 0.06, "Be": 0.01, "Sn": 0.28}, "threshold_shift_V": 0.467, "largest_force_left_eV_per_angstrom": 0.793, "dopants": {"Be": {"effective_coordination_number": 3.57, "oxygen_bond_angstrom": 1.605, "share_of_its_oxygens_on_Si": 0.38, "share_of_its_oxygens_on_Hf": 0.77}, "Sn": {"effective_coordination_number": 4.35, "oxygen_bond_angstrom": 2.031, "share_of_its_oxygens_on_Si": 0.47, "share_of_its_oxygens_on_Hf": 0.53}}, "Si_O_Si_bridges": 40, "oxygens_on_one_Si": 17, "O_O_bonds": 1}, "structure_from_the_learned_potentials": {"cell_angstrom": [10.5, 10.5, 28.0], "elements": "O O O Si O Si O Si O O O Si Si O Si O Si O O Si O O O Si Si O O O Si Si O Si O Si O Si O Si O Si O O Si O Si O O O O Si O O O O O O O O O O Si O Si O Si O O O O O Si O Hf Hf O Hf O O O O O O Hf O Hf Hf O Hf O Hf O O O O O Hf Hf Hf O O Hf O Hf O O O O Hf Hf O O O Hf O O O Hf O O Hf O O O Hf O O O O O O Hf O Hf O O O Hf O O Hf O O Hf O Be O O O O O Sn O Be Sn O Sn O Be O Sn O O Be O", "tags": "11101001101000111110100100000011100101010110010010110101001111001000111022211212212212111122111211121212112121212212112221222121211121221212122111111111111111111111", "positions_angstrom": [[2.302, 5.627, 9.593], [6.369, 2.999, 13.988], [4.498, 0.492, 9.644], [3.048, 6.274, 8.302], [5.981, 5.947, 9.776], [3.704, 4.766, 5.837], [3.866, 1.414, 7.348], [4.611, 0.861, 11.226], [9.282, 6.877, 14.316], [5.513, 8.206, 5.222], [8.099, 6.197, 11.562], [8.765, 9.824, 6.155], [5.03, 0.634, 8.164], [2.208, 0.648, 5.399], [0.024, 8.108, 13.942], [4.985, 9.938, 11.873], [5.653, 7.245, 8.88], [7.588, 9.598, 11.311], [8.386, 1.278, 9.7], [8.962, 6.721, 6.346], [0.994, 9.57, 13.344], [8.94, 5.704, 7.626], [10.147, 10.12, 5.311], [3.562, 5.216, 15.452], [7.987, 1.631, 8.142], [7.657, 6.452, 5.376], [0.04, 3.918, 8.783], [5.44, 9.821, 7.273], [5.764, 9.775, 5.666], [8.961, 4.293, 8.423], [3.121, 1.28, 11.68], [6.13, 8.879, 11.452], [2.065, 3.192, 10.238], [3.611, 1.467, 5.747], [2.461, 5.691, 5.234], [4.946, 7.674, 14.085], [8.666, 0.412, 7.345], [1.73, 1.819, 11.015], [1.766, 6.825, 7.481], [0.824, 9.862, 9.106], [6.324, 6.992, 7.42], [8.011, 4.35, 9.699], [6.753, 2.929, 12.431], [6.371, 1.542, 8.215], [6.106, 6.777, 5.814], [9.599, 0.432, 11.889], [8.414, 3.063, 7.493], [5.112, 5.533, 5.411], [1.692, 8.716, 9.812], [1.471, 6.856, 5.872], [5.994, 8.445, 9.883], [1.194, 0.795, 9.847], [4.819, 0.511, 5.071], [6.284, 4.322, 11.733], [8.879, 8.308, 6.751], [8.337, 2.765, 12.257], [3.632, 4.993, 7.458], [3.628, 3.132, 5.425], [9.753, 9.592, 9.561], [0.285, 5.033, 11.108], [8.795, 10.451, 10.579], [5.764, 7.759, 12.605], [1.202, 9.896, 5.817], [1.726, 8.403, 5.338], [7.105, 5.235, 10.716], [1.096, 9.805, 7.422], [4.09, 7.516, 8.501], [7.354, 10.024, 5.338], [3.848, 8.839, 14.368], [5.795, 1.852, 11.636], [1.14, 4.477, 9.909], [10.402, 6.494, 5.604], [4.167, 9.422, 22.495], [9.424, 9.417, 22.508], [5.313, 0.669, 22.929], [3.867, 9.105, 18.808], [1.678, 4.005, 19.273], [0.387, 2.417, 21.111], [4.251, 0.629, 19.261], [5.639, 5.921, 21.11], [5.31, 4.172, 22.925], [4.266, 7.138, 18.557], [4.163, 5.918, 22.495], [8.169, 2.417, 20.924], [2.189, 9.598, 15.218], [1.504, 0.669, 21.393], [4.138, 4.553, 18.853], [5.932, 2.928, 15.886], [2.18, 1.141, 14.956], [8.838, 5.896, 18.51], [0.39, 9.419, 21.112], [8.165, 5.92, 20.924], [1.333, 0.791, 19.259], [0.259, 6.058, 18.168], [4.944, 4.709, 16.266], [1.499, 7.668, 21.389], [1.038, 2.856, 14.394], [3.74, 2.586, 18.937], [6.962, 7.344, 19.236], [2.873, 0.674, 22.868], [0.74, 9.594, 18.327], [0.066, 7.663, 22.923], [2.282, 5.962, 18.545], [5.309, 7.669, 22.926], [6.151, 7.738, 15.174], [9.266, 9.25, 14.082], [8.127, 0.669, 22.886], [5.7, 5.655, 18.261], [4.164, 2.418, 22.497], [7.058, 0.641, 19.276], [2.912, 5.915, 20.906], [1.058, 7.921, 15.169], [1.501, 4.167, 21.39], [2.918, 9.43, 20.908], [0.777, 2.224, 12.294], [5.644, 9.422, 21.116], [7.766, 2.539, 18.635], [10.348, 4.305, 13.87], [2.87, 4.17, 22.864], [9.421, 2.414, 22.507], [0.384, 5.916, 21.107], [7.407, 5.185, 17.252], [8.124, 7.67, 22.881], [6.755, 4.17, 21.406], [0.066, 4.166, 22.925], [6.811, 4.272, 19.401], [2.917, 2.417, 20.907], [2.56, 2.339, 17.388], [2.87, 7.671, 22.858], [8.364, 7.516, 17.177], [7.699, 9.122, 18.445], [1.83, 7.946, 19.226], [9.419, 5.915, 22.506], [9.455, 1.247, 18.219], [8.123, 4.168, 22.88], [8.173, 9.427, 20.925], [0.533, 2.593, 18.242], [0.071, 0.666, 22.928], [9.397, 3.826, 18.698], [6.759, 0.67, 21.41], [4.599, 1.601, 15.777], [5.644, 2.419, 21.117], [6.754, 7.67, 21.407], [2.683, 9.456, 17.257], [5.63, 0.625, 18.473], [4.135, 6.252, 14.302], [7.983, 9.942, 16.445], [7.76, 2.284, 16.548], [9.862, 1.327, 14.159], [5.647, 9.558, 17.977], [9.299, 0.996, 16.106], [0.162, 2.658, 16.266], [3.133, 1.786, 16.009], [9.675, 5.618, 12.623], [2.719, 3.964, 14.82], [2.171, 8.148, 11.699], [0.355, 10.202, 16.458], [10.086, 10.434, 13.323], [5.658, 2.321, 18.048], [8.045, 8.159, 15.356], [2.684, 5.885, 16.631], [0.321, 7.331, 12.494], [9.586, 1.916, 12.512], [9.598, 8.793, 18.888]]}, "structure_after_r2SCAN": {"cell_angstrom": [10.5, 10.5, 28.0], "elements": "O O O Si O Si O Si O O O Si Si O Si O Si O O Si O O O Si Si O O O Si Si O Si O Si O Si O Si O Si O O Si O Si O O O O Si O O O O O O O O O O Si O Si O Si O O O O O Si O Hf Hf O Hf O O O O O O Hf O Hf Hf O Hf O Hf O O O O O Hf Hf Hf O O Hf O Hf O O O O Hf Hf O O O Hf O O O Hf O O Hf O O O Hf O O O O O O Hf O Hf O O O Hf O O Hf O O Hf O Be O O O O O Sn O Be Sn O Sn O Be O Sn O O Be O", "tags": "11101001101000111110100100000011100101010110010010110101001111001000111022211212212212111122111211121212112121212212112221222121211121221212122111111111111111111111", "positions_angstrom": [[2.314, 5.648, 9.615], [6.522, 2.675, 13.761], [4.508, 0.435, 9.64], [3.048, 6.274, 8.302], [6.041, 6.043, 9.838], [3.704, 4.766, 5.837], [3.866, 1.414, 7.348], [4.81, 0.923, 11.154], [9.439, 6.861, 14.159], [5.513, 8.206, 5.222], [8.247, 6.195, 11.547], [8.765, 9.824, 6.155], [5.03, 0.634, 8.164], [2.208, 0.648, 5.399], [0.227, 8.08, 13.72], [5.212, 10.049, 11.892], [5.669, 7.285, 8.869], [7.755, 9.584, 11.236], [8.445, 1.309, 9.682], [8.962, 6.721, 6.346], [1.176, 9.511, 13.156], [8.94, 5.704, 7.626], [10.147, 10.12, 5.311], [3.954, 5.11, 15.225], [7.987, 1.631, 8.142], [7.657, 6.452, 5.376], [0.04, 3.918, 8.783], [5.44, 9.821, 7.273], [5.764, 9.775, 5.666], [8.961, 4.293, 8.423], [3.373, 1.462, 11.655], [6.274, 8.948, 11.366], [2.188, 3.143, 10.031], [3.611, 1.467, 5.747], [2.461, 5.691, 5.234], [5.149, 7.62, 13.922], [8.666, 0.412, 7.345], [1.954, 1.81, 10.905], [1.766, 6.825, 7.481], [0.934, 9.817, 9.073], [6.324, 6.992, 7.42], [8.008, 4.355, 9.697], [6.967, 2.916, 12.233], [6.371, 1.542, 8.215], [6.106, 6.777, 5.814], [9.744, 0.502, 11.767], [8.414, 3.063, 7.493], [5.112, 5.533, 5.411], [1.75, 8.612, 9.721], [1.471, 6.856, 5.872], [6.027, 8.533, 9.816], [1.424, 0.694, 9.851], [4.819, 0.511, 5.071], [6.404, 4.361, 11.769], [8.879, 8.308, 6.751], [8.586, 2.922, 12.181], [3.632, 4.993, 7.458], [3.628, 3.132, 5.425], [9.864, 9.618, 9.506], [0.443, 4.835, 11.141], [8.913, 10.473, 10.495], [5.974, 7.786, 12.491], [1.202, 9.896, 5.817], [1.726, 8.403, 5.338], [7.184, 5.298, 10.721], [1.096, 9.805, 7.422], [4.09, 7.516, 8.501], [7.354, 10.024, 5.338], [4.047, 8.742, 14.248], [6.108, 1.885, 11.27], [1.207, 4.411, 9.844], [10.402, 6.494, 5.604], [4.482, 9.443, 22.191], [9.739, 9.438, 22.203], [5.629, 0.69, 22.625], [4.123, 9.183, 18.542], [2.026, 4.008, 18.984], [0.703, 2.438, 20.807], [4.538, 0.664, 18.983], [5.955, 5.942, 20.806], [5.625, 4.193, 22.62], [4.57, 7.181, 18.352], [4.478, 5.94, 22.191], [8.485, 2.438, 20.62], [2.35, 9.534, 14.964], [1.82, 0.69, 21.089], [4.506, 4.607, 18.609], [6.149, 2.723, 15.647], [2.398, 1.08, 14.785], [9.372, 5.942, 18.448], [0.706, 9.44, 20.808], [8.48, 5.942, 20.62], [1.581, 0.724, 18.981], [0.667, 6.039, 17.888], [5.387, 4.635, 16.028], [1.815, 7.689, 21.085], [1.325, 2.841, 14.196], [4.071, 2.63, 18.679], [7.205, 7.427, 18.982], [3.189, 0.695, 22.564], [0.966, 9.482, 18.103], [0.382, 7.684, 22.618], [2.68, 5.953, 18.312], [5.625, 7.69, 22.622], [6.332, 7.647, 15.063], [9.444, 9.235, 13.826], [8.443, 0.69, 22.582], [5.983, 5.8, 18.043], [4.48, 2.44, 22.193], [7.33, 0.637, 19.002], [3.228, 5.937, 20.602], [1.222, 7.871, 14.984], [1.816, 4.188, 21.086], [3.234, 9.451, 20.603], [0.993, 2.229, 12.183], [5.96, 9.443, 20.812], [8.084, 2.538, 18.398], [10.615, 4.322, 13.866], [3.185, 4.191, 22.559], [9.737, 2.436, 22.203], [0.7, 5.937, 20.803], [7.918, 5.821, 16.934], [8.44, 7.691, 22.576], [7.07, 4.191, 21.102], [0.382, 4.187, 22.621], [7.206, 4.39, 18.974], [3.232, 2.438, 20.602], [2.853, 2.322, 17.182], [3.186, 7.692, 22.554], [8.473, 7.179, 16.814], [7.935, 9.196, 18.265], [2.124, 7.922, 18.97], [9.734, 5.936, 22.202], [9.705, 1.217, 18.02], [8.439, 4.189, 22.576], [8.489, 9.448, 20.621], [0.861, 2.544, 18.031], [0.386, 0.687, 22.623], [9.718, 3.862, 18.449], [7.074, 0.691, 21.106], [4.825, 1.402, 15.682], [5.959, 2.44, 20.812], [7.07, 7.691, 21.103], [2.892, 9.445, 17.031], [5.897, 0.645, 18.186], [4.438, 6.151, 14.062], [8.313, 9.783, 16.284], [8.026, 2.234, 16.312], [10.106, 1.309, 14.009], [5.931, 9.571, 17.716], [9.589, 0.957, 15.903], [0.452, 2.594, 16.102], [3.356, 1.633, 15.842], [9.815, 5.52, 12.554], [3.1, 3.855, 14.647], [2.351, 7.849, 11.436], [0.578, 10.139, 16.276], [10.317, 10.432, 13.118], [5.987, 2.336, 17.825], [8.197, 8.18, 14.991], [3.131, 5.824, 16.42], [0.477, 7.229, 12.325], [9.793, 1.963, 12.373], [9.806, 8.468, 18.498]]}, "run_times": ["melt and quench of 2 cells with the learned potential PET-MAD, 64 runs (164 atoms): 2,167 to 7,486 s each on 4 vCPUs (AMD EPYC, Intel Xeon).", "r²SCAN relaxation, 128 runs (164 atoms): 135 to 988 s each on 16 vCPUs (AMD EPYC, Intel Xeon).", "HSE06 single point, 4 runs (164 atoms): 730 to 1,393 s each on 16 vCPUs (AMD EPYC, Intel Xeon)."]}